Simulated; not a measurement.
{"material": "amorphous SiO₂/largely crystalline HfO₂ with an oxide layer of 50% Ga and 50% Gd", "family": "dipole layers between amorphous silica and largely crystalline hafnia", "design": {"dopant": "Ga", "codopant": "Gd", "share": 50}, "added_cations_1e14_per_cm2": {"Ga": 3.63, "Gd": 3.63}, "method": "Learned potentials made this structure. NEP89 quenched the two films, and PET-MAD relaxed them, and then, with every mass set to 25 u, melted the middle of the stack at 5000 K, held it at 3200 K for 4.5 ps, cooled it to 1400 K in 9 ps and then to 100 K, and relaxed it. r²SCAN in VASP at 420 eV (PAW, Γ point, dipole correction) then relaxed it for up to 12 steps, towards 0.12 eV/Å. Atoms tagged 0 stayed where the potentials put them, and those tagged 2 moved as one body. A threshold shift is the vacuum step of a blank, which is the same stack with a layer of HfO₂, less this stack's. The learned potential is poor for open 4f shells, so it melted Y in place of Gd, and only the DFT relaxation tells the two apart. There Gd is trivalent, with its 4f electrons held in the core, so their levels are left out of the gap. Our DFT code has no PAW file of Eu, Gd or Yb with 4f in the core, so VASP calculated these cells. The undoped ones are our DFT code's.", "check_against_measurements": "This method missed its check: for six elements, differences between mean shifts were 0.32 V off, where 0.25 was allowed and predicting no change gives 0.44. That supports a large change's direction, and not its size. The other quantities are unchecked. No measured shift was compared for Ga. Measured with Gd alone, in other stacks: about −0.35 V from a cap of unknown dose, though +0.11 V without the gate's silicon overlayer (Caraveo-Frescas et al., Applied Physics Letters, 2012).", "limits": "There is no silicon channel, gate metal or fixed charge, and the layer was put at the interface by hand. The potentials have no explicit long-range electrostatics. PET-MAD's energies favour large dipoles more than r²SCAN's do, so it probably exaggerates differences between layers. The slab's free faces can set its gap. The melt's height is fixed by an assumed volume for each oxide, which the added thickness mostly repeats.", "note": "This is one small glass. Its step scatters from glass to glass by 0.6 to 1.2 V, depending on the layer, so only the mean of many is a prediction. A state's shares are of its weight inside VASP's PAW spheres, and another division would give other shares.", "zero_of_the_shifts": "The blank only adds HfO₂ to HfO₂, which should shift nothing, yet its vacuum step lies 0.26 ± 0.05 V from that of the stack with no layer, for an unknown cause. So the zero of these shifts is unsure by about that much, and those from the blank were mostly more negative than the measured ones. This layer's mean shift is negative from the blank and positive from the stack with no layer, so the calculation doesn't show which way it moves a threshold.", "threshold_shift_of_all_cells_V": {"mean": -0.247, "standard_error": 0.072, "cells": 127, "mean_from_the_stack_with_no_layer": 0.017}, "r2SCAN": {"vacuum_step_hafnia_less_silica_eV": -1.445, "slab_gap_eV": 3.906, "highest_filled_state_shares": {"O": 0.91, "Si": 0.01, "Hf": 0.0, "Gd": 0.08, "Ga": 0.0}, "lowest_empty_state_shares": {"O": 0.21, "Si": 0.0, "Hf": 0.65, "Gd": 0.0, "Ga": 0.15}, "threshold_shift_V": 0.447, "largest_force_left_eV_per_angstrom": 0.39, "dopants": {"Ga": {"effective_coordination_number": 4.17, "oxygen_bond_angstrom": 1.886, "share_of_its_oxygens_on_Si": 0.19, "share_of_its_oxygens_on_Hf": 0.81}, "Gd": {"effective_coordination_number": 5.34, "oxygen_bond_angstrom": 2.279, "share_of_its_oxygens_on_Si": 0.48, "share_of_its_oxygens_on_Hf": 0.62}}, "Si_O_Si_bridges": 40, "oxygens_on_one_Si": 15, "O_O_bonds": 0}, "structure_from_the_learned_potentials": {"cell_angstrom": [10.5, 10.5, 29.0], "elements": "O O Si Si Si Si O Si O O O Si O O O O O O O O Si Si Si Si O O O O O O O Si O O O O O O Si O Si O O O Si Si Si Si O O Si Si Si O O O Si O O O O O O Si Si Si O O O O O O Hf O O O Hf O Hf O O Hf Hf O Hf O O O O Hf O Hf Hf O O O O O O O O O O O O O O O O Hf O O Hf Hf O Hf O O O O Hf Hf Hf O Hf Hf Hf Hf O O O O O O Hf O O O O Hf Hf O O Hf Gd Ga O O O O O Ga O Gd O O O Gd O Ga Gd O O Ga", "tags": "01000011111001110101001001000010001001101101101111101111101100010011000011211122222122212221112211222121211111121222211212121221121122211211212111111111111111111111", "positions_angstrom": [[1.488, 1.186, 6.969], [3.908, 1.062, 10.366], [5.208, 3.607, 6.313], [2.001, 6.512, 8.534], [0.108, 1.765, 7.664], [2.524, 10.424, 6.743], [0.526, 4.268, 11.345], [7.793, 8.983, 12.674], [4.872, 5.764, 10.004], [6.979, 3.573, 14.119], [8.723, 7.674, 12.559], [10.142, 4.735, 7.963], [2.964, 9.984, 8.262], [7.385, 9.334, 11.122], [4.621, 8.967, 9.706], [8.667, 10.103, 13.456], [0.076, 7.246, 5.17], [9.828, 1.398, 14.997], [6.92, 10.474, 6.182], [6.622, 1.902, 12.192], [5.449, 0.636, 6.516], [6.545, 5.991, 6.455], [5.582, 8.561, 14.886], [3.738, 6.014, 6.178], [5.057, 3.62, 7.93], [7.151, 1.106, 14.884], [7.717, 6.801, 5.699], [5.443, 2.107, 5.836], [2.614, 6.814, 5.345], [1.752, 9.341, 5.811], [2.567, 7.163, 9.891], [5.653, 4.68, 8.993], [9.348, 0.839, 7.154], [1.266, 7.563, 7.538], [9.522, 0.019, 10.419], [9.539, 5.99, 7.143], [3.376, 6.123, 7.763], [2.415, 10.42, 13.73], [9.531, 4.265, 10.864], [9.103, 8.836, 6.284], [6.39, 2.148, 13.82], [0.305, 1.883, 9.244], [10.342, 3.314, 7.183], [7.28, 1.111, 9.771], [8.604, 6.141, 13.062], [9.23, 7.217, 6.099], [7.212, 2.373, 10.759], [8.668, 0.318, 14.936], [6.512, 3.683, 10.083], [9.235, 4.519, 9.296], [10.325, 1.396, 10.706], [4.172, 0.146, 9.141], [4.156, 7.506, 10.275], [8.947, 2.63, 11.023], [9.889, 5.787, 13.975], [2.197, 5.054, 16.081], [2.631, 9.143, 14.689], [7.96, 9.428, 8.379], [0.966, 1.503, 11.765], [6.427, 8.819, 13.531], [6.523, 4.466, 5.887], [3.907, 4.44, 5.75], [3.986, 0.092, 5.996], [8.012, 10.147, 9.879], [1.427, 7.761, 5.921], [8.323, 10.082, 6.952], [6.2, 7.308, 15.744], [4.389, 7.405, 11.835], [5.176, 6.732, 5.988], [1.083, 5.178, 8.574], [6.45, 5.825, 8.105], [5.37, 0.556, 8.135], [7.277, 1.682, 19.705], [9.122, 5.826, 19.979], [7.468, 4.272, 22.008], [9.184, 0.705, 19.944], [6.727, 5.042, 15.486], [7.466, 8.201, 18.512], [7.469, 8.053, 23.387], [0.474, 6.806, 21.806], [3.969, 4.278, 22.018], [5.719, 5.389, 22.291], [3.967, 8.056, 23.393], [7.766, 3.521, 19.099], [5.719, 0.145, 22.3], [0.469, 4.277, 22.017], [9.218, 1.507, 23.78], [7.263, 0.832, 17.91], [2.218, 1.512, 23.787], [3.968, 2.808, 23.411], [5.719, 1.509, 23.778], [0.501, 7.086, 19.597], [1.969, 4.275, 18.11], [3.88, 4.995, 18.353], [2.219, 9.204, 23.824], [2.219, 3.957, 23.83], [2.295, 7.977, 19.799], [0.5, 0.463, 17.987], [9.215, 3.952, 23.829], [0.472, 9.531, 22.008], [3.961, 1.559, 21.824], [9.459, 8.469, 20.04], [2.217, 6.762, 23.771], [2.354, 2.793, 19.548], [7.467, 1.554, 21.822], [0.445, 5.71, 18.049], [2.476, 2.676, 16.815], [5.676, 5.744, 20.194], [5.401, 3.103, 16.475], [5.721, 1.065, 16.733], [2.449, 9.88, 16.125], [3.957, 6.807, 21.807], [9.36, 9.644, 18.174], [0.471, 8.054, 23.392], [5.721, 9.2, 23.819], [2.219, 0.15, 22.305], [7.469, 9.527, 22.001], [2.05, 5.493, 20.117], [8.792, 9.817, 16.219], [3.967, 9.532, 22.008], [3.639, 3.587, 15.39], [0.469, 2.807, 23.412], [3.968, 1.546, 19.738], [9.22, 6.757, 23.759], [0.622, 1.613, 19.609], [9.219, 5.388, 22.291], [2.218, 5.394, 22.296], [3.798, 6.568, 19.692], [5.715, 0.434, 20.269], [5.722, 3.954, 23.83], [5.444, 2.837, 19.464], [2.235, 0.307, 20.122], [5.717, 6.76, 23.758], [0.47, 1.559, 21.825], [7.469, 2.805, 23.408], [6.531, 5.628, 17.592], [0.048, 3.21, 18.49], [9.218, 9.198, 23.817], [8.551, 4.675, 16.322], [9.134, 4.615, 18.163], [9.22, 0.144, 22.3], [4.425, 7.888, 18.29], [7.467, 6.801, 21.804], [1.187, 6.146, 14.721], [4.73, 5.466, 12.54], [6.059, 7.476, 17.576], [5.582, 9.768, 15.945], [2.171, 2.855, 14.047], [2.331, 5.632, 13.256], [7.148, 6.02, 13.732], [4.186, 0.623, 17.982], [5.75, 4.474, 18.762], [3.603, 3.639, 11.906], [1.34, 1.25, 15.498], [0.39, 8.397, 17.981], [4.791, 1.952, 14.134], [1.443, 8.046, 14.641], [2.514, 9.46, 18.221], [8.553, 5.172, 11.739], [1.908, 4.021, 12.474], [3.204, 1.445, 12.359], [4.023, 8.317, 14.509], [4.749, 5.088, 14.725], [7.981, 7.356, 20.062]]}, "structure_after_r2SCAN": {"cell_angstrom": [10.5, 10.5, 29.0], "elements": "O O Si Si Si Si O Si O O O Si O O O O O O O O Si Si Si Si O O O O O O O Si O O O O O O Si O Si O O O Si Si Si Si O O Si Si Si O O O Si O O O O O O Si Si Si O O O O O O Hf O O O Hf O Hf O O Hf Hf O Hf O O O O Hf O Hf Hf O O O O O O O O O O O O O O O O Hf O O Hf Hf O Hf O O O O Hf Hf Hf O Hf Hf Hf Hf O O O O O O Hf O O O O Hf Hf O O Hf Gd Ga O O O O O Ga O Gd O O O Gd O Ga Gd O O Ga", "tags": "01000011111001110101001001000010001001101101101111101111101100010011000011211122222122212221112211222121211111121222211212121221121122211211212111111111111111111111", "positions_angstrom": [[1.488, 1.186, 6.969], [3.901, 1.063, 10.357], [5.208, 3.607, 6.313], [2.001, 6.512, 8.534], [0.108, 1.765, 7.664], [2.524, 10.424, 6.743], [0.208, 4.511, 11.301], [7.457, 9.106, 12.6], [4.836, 5.773, 9.964], [6.084, 3.795, 13.8], [8.377, 7.782, 12.581], [10.142, 4.735, 7.963], [2.964, 9.984, 8.262], [7.195, 9.392, 11.015], [4.612, 8.964, 9.69], [8.282, 10.28, 13.343], [0.076, 7.246, 5.17], [9.446, 1.591, 14.808], [6.92, 10.474, 6.182], [6.413, 1.875, 12.111], [5.449, 0.636, 6.516], [6.545, 5.991, 6.455], [5.09, 8.719, 14.637], [3.738, 6.014, 6.178], [5.057, 3.62, 7.93], [6.84, 1.408, 14.809], [7.717, 6.801, 5.699], [5.443, 2.107, 5.836], [2.614, 6.814, 5.345], [1.752, 9.341, 5.811], [2.55, 7.178, 9.884], [5.653, 4.68, 8.993], [9.348, 0.839, 7.154], [1.266, 7.563, 7.538], [9.413, 0.118, 10.514], [9.539, 5.99, 7.143], [3.376, 6.123, 7.763], [1.884, 10.556, 13.524], [9.241, 4.403, 10.789], [9.103, 8.836, 6.284], [5.975, 2.217, 13.674], [0.221, 1.889, 9.254], [10.342, 3.314, 7.183], [7.243, 1.16, 9.692], [8.162, 6.219, 12.932], [9.23, 7.217, 6.099], [7.075, 2.364, 10.724], [8.265, 0.535, 14.798], [6.425, 3.695, 10.089], [9.098, 4.533, 9.193], [10.156, 1.546, 10.724], [4.172, 0.146, 9.141], [4.146, 7.501, 10.264], [8.77, 2.722, 11.006], [9.396, 5.739, 13.85], [1.481, 5.403, 16.002], [2.103, 9.242, 14.415], [7.96, 9.428, 8.379], [0.763, 1.882, 11.8], [6.036, 9.026, 13.367], [6.523, 4.466, 5.887], [3.907, 4.44, 5.75], [3.986, 0.092, 5.996], [7.95, 10.189, 9.852], [1.427, 7.761, 5.921], [8.323, 10.082, 6.952], [5.667, 7.442, 15.497], [4.336, 7.377, 11.826], [5.176, 6.732, 5.988], [1.083, 5.178, 8.574], [6.45, 5.825, 8.105], [5.37, 0.556, 8.135], [6.489, 1.853, 19.43], [8.338, 6.024, 19.74], [6.694, 4.496, 21.722], [8.432, 0.892, 19.681], [6.12, 5.252, 15.323], [6.748, 8.486, 18.277], [6.695, 8.277, 23.1], [-0.301, 7.03, 21.519], [3.194, 4.502, 21.731], [4.945, 5.612, 22.005], [3.192, 8.28, 23.106], [6.981, 3.679, 18.808], [4.945, 0.368, 22.013], [-0.306, 4.501, 21.731], [8.444, 1.731, 23.493], [6.505, 1.04, 17.645], [1.443, 1.736, 23.501], [3.194, 3.032, 23.124], [4.944, 1.733, 23.491], [-0.249, 7.292, 19.351], [1.139, 4.497, 18.024], [3.156, 5.137, 18.042], [1.444, 9.428, 23.537], [1.444, 4.18, 23.544], [1.579, 8.094, 19.548], [-0.17, 0.67, 17.766], [8.441, 4.176, 23.542], [-0.303, 9.755, 21.721], [3.187, 1.783, 21.538], [8.738, 8.672, 19.808], [1.443, 6.986, 23.484], [1.58, 3.002, 19.398], [6.693, 1.778, 21.536], [-0.379, 5.91, 17.845], [1.733, 2.973, 16.768], [4.918, 5.92, 19.913], [4.751, 3.37, 16.401], [5.029, 1.239, 16.383], [1.897, 9.87, 15.893], [3.182, 7.031, 21.52], [8.676, 9.87, 17.995], [-0.304, 8.278, 23.106], [4.946, 9.424, 23.532], [1.444, 0.374, 22.018], [6.694, 9.751, 21.714], [1.313, 5.665, 19.839], [8.262, 10.015, 16.049], [3.193, 9.755, 21.721], [2.941, 4.063, 15.52], [-0.306, 3.031, 23.125], [3.222, 1.773, 19.444], [8.446, 6.981, 23.473], [-0.115, 1.814, 19.379], [8.444, 5.612, 22.005], [1.444, 5.618, 22.01], [3.093, 6.715, 19.401], [4.92, 0.622, 19.98], [4.947, 4.178, 23.543], [4.696, 3.066, 19.374], [1.511, 0.518, 19.877], [4.942, 6.984, 23.471], [-0.304, 1.783, 21.538], [6.694, 3.029, 23.121], [5.953, 5.853, 17.407], [-0.734, 3.434, 18.36], [8.443, 9.421, 23.531], [7.874, 4.688, 16.076], [8.352, 4.798, 17.939], [8.446, 0.368, 22.014], [3.728, 8.035, 18.031], [6.693, 7.024, 21.517], [0.69, 6.273, 14.401], [4.461, 5.344, 12.466], [5.388, 7.712, 17.317], [5.1, 9.873, 15.761], [1.958, 2.996, 14.079], [1.941, 5.564, 13.147], [6.696, 6.118, 13.565], [3.484, 0.915, 17.643], [5.045, 4.598, 18.437], [3.252, 3.593, 11.753], [0.937, 1.385, 15.375], [-0.312, 8.606, 17.785], [4.502, 1.658, 14.087], [0.93, 8.154, 14.224], [1.811, 9.632, 18.028], [8.175, 5.314, 11.555], [1.542, 3.9, 12.36], [3.069, 1.444, 12.308], [3.542, 8.516, 14.213], [4.167, 5.372, 14.688], [7.236, 7.584, 19.803]]}, "run_times": ["melt and quench of 2 cells with the learned potential PET-MAD, 64 runs (164 atoms): 2,057 to 6,006 s each on 4 vCPUs (AMD EPYC, Intel Xeon).", "r²SCAN relaxation in VASP, 128 runs (164 atoms): 803 to 10,857 s each on 16 vCPUs (AMD EPYC, Intel Xeon).", "HSE06 single point in VASP, 4 runs (164 atoms): 1,574 to 2,315 s each on 16 vCPUs (AMD EPYC, Intel Xeon)."]}